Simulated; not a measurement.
{"formula": "Ca2Si", "space_group": "Fm-3m", "property": "infrared spectrum", "method": {"name": "r²SCAN, from the harmonic vibrations at Γ and the Born charges", "program": "dft", "known_error": "In our tests of r²SCAN on 200 measured infrared and Raman lines of 41 crystals, half of the frequencies were within 1.6% and nine in ten within 7%, soft ones worst, but no intensity was compared with a measurement."}, "notes": ["By symmetry, the optical modes are T2g, seen in Raman spectra alone; and T1u, seen in infrared spectra alone.", "Only a few kinds of bond are examined in naming a mode's motion, so it may also stretch others.", "The lines are at their harmonic, transverse frequencies. Stability away from Γ wasn't calculated. Intensities are areas, averaged over directions and for a mole of the formula as it's written. A relative one has the largest as 100, and is null where symmetry forbids the line. Only the main shares of the kinetic energy are given."], "structure": {"cell": {"a": 7.16}, "sites": [["Ca", "8c", 0.25, 0.25, 0.25], ["Si", "4a", 0, 0, 0]], "relaxed_in": "r²SCAN", "starting_structure": "a calculated one from the Materials Project"}, "values": {"infrared_active_lines": 1, "strongest_line_cm-1": 227, "its_intensity_km_per_mol": 1789, "total_intensity_km_per_mol": 1789, "highest_polar_longitudinal_frequency_cm-1": 292, "lines": [{"frequency_cm-1": 194, "symmetry": "T2g", "relative_intensity": null, "raman_active": true, "kinetic_energy": "Ca 100%"}, {"frequency_cm-1": 227, "symmetry": "T1u", "relative_intensity": 100, "raman_active": false, "kinetic_energy": "Si 74%, Ca 26%", "motion": "stretches Ca–Si"}]}, "ground_state": {"method": "r²SCAN", "program": "dft", "energy_above_hull_meV_per_atom": 0, "magnetic_order": "none"}, "notes_on_the_results": {"notes": ["The Born charges, as means over directions and each element's atoms, are 1.78 for Ca and −3.57 for Si. A flat surface's strongest phonon polariton, at which the permittivity is −1, lies at 286 cm⁻¹.", "The remaining notes are on the crystal's structure and ground state.", "At its size, the gap in r²SCAN is typically 20 to 40% too narrow, by our tests, and can be under half the real one."]}, "run_times": {"this_property": ["r²SCAN DFPT Γ-point phonons, permittivity and Born charges with their ground state (3 atoms, 432 k-points, further k-points of its own for the field's response): 29 s on 4 vCPUs (Intel Xeon)."]}}